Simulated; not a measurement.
{"formula": "ScPt", "space_group": "Pm-3m", "property": "relaxed structure and ground state", "method": {"name": "PBE0", "program": "dft", "in_general": "The crystal is relaxed with density functional theory in a plane-wave PAW code, using PBE0, a hybrid functional with a quarter of exact exchange, with spin. DFT starts from a learned potential's guess (PET-MAD or PET-OMat) where that lies near the starting structure, and from the starting structure too where the guess goes far. A few collinear magnetic orders are tried wherever a moment survives, and the relaxation keeps the starting symmetry unless such an order lowers it. All this is at 0 K, for perfectly ordered crystals, without zero-point energy, spin–orbit coupling, a Hubbard U or long-range dispersion forces. Here r²SCAN relaxes each crystal first and searches its magnetic orders. PBE0 then relaxes it again on a coarser k-mesh, and its energy is corrected to the usual mesh by the change that r²SCAN shows between the two. In HSE06, where we tested it, that leaves an error of about 2 meV per atom in an insulator, and up to 20 in a metal. Where both functionals give a crystal no moments and a gap of over 0.15 eV, and r²SCAN shows that the coarser mesh displaces its structure, that is corrected in the same way."}, "notes": ["PBE0 began from r²SCAN's result, and ran on a coarser k-mesh. Its energy is corrected to the usual mesh by the change that r²SCAN shows between the two, which in a metal leaves it uncertain by 5 to 20 meV per atom."], "structure": {"cell": {"a": 3.287}, "sites": [["Sc", "1a", 0, 0, 0], ["Pt", "1b", 0.5, 0.5, 0.5]], "relaxed_in": "PBE0", "starting_structure": "a measured one from the Crystallography Open Database", "before_relaxation": {"space_group": "Pm-3m", "cell": {"a": 3.268}, "sites": [["Sc", "1a", 0, 0, 0], ["Pt", "1b", 0.5, 0.5, 0.5]]}}, "values": {"volume_Å3_per_atom": 17.75, "density_g_per_cm3": 11.23, "formation_energy_eV_per_atom": -1.335, "band_gap_eV": 0.0, "magnetic_order": "none"}, "measured": ["Measured at an unlisted temperature: a = 3.268 Å (Physical Review, Section A 137, 119, 1965; COD 1523662). The relaxed volume is 1.8% larger."], "notes_on_the_results": {"notes": ["Relaxed ScPt: space group Pm-3m, 2 atoms in the primitive cell, 17.75 Å³ per atom, 11.23 g/cm³", "Neighbours: Sc has 8 Pt at 2.85 Å and 6 Sc at 3.29 Å. Pt has 8 Sc at 2.85 Å and 6 Pt at 3.29 Å.", "Formation energy: −1.335 eV per atom, from hcp Sc (space group P6_3/mmc, ferromagnetic in the lowest state that our search found in PBE0, unlike the real metal) and fcc Pt (space group Fm-3m, ferromagnetic in the lowest state that our search found in PBE0, unlike the real metal).", "Magnetism: no moments. No lower state with moments came from a search in r²SCAN, or from a start with high spins in PBE0.", "r²SCAN had relaxed the crystal to 17.72 Å³ per atom.", "Band gap (PBE0): none, so it is a metal."]}, "run_times": {"this_calculation": ["r²SCAN single point, 6 runs (2 atoms): from 4 s (1,372 k-points) to 6 s (5,488 k-points) on 4 vCPUs (Intel Xeon), summing to 31 s.", "r²SCAN relaxation, 2 runs (2 atoms, 4 steps): 7 s (2,916 k-points) and 10 s (5,488 k-points) on 4 vCPUs (Intel Xeon).", "PBE0 single point, 3 runs (2 atoms, 1,372 k-points): from 48 s to 88 s (spin-polarised) on 16 vCPUs, summing to 3.2 min.", "PBE0 relaxation (2 atoms, 1,372 k-points, 4 steps): 86 s on 16 vCPUs (AMD EPYC).", "Together these used 77 vCPU-minutes."]}}